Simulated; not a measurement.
{"formula": "BaSO4", "space_group": "Pnma", "property": "large polarons", "method": {"name": "r²SCAN, by Fröhlich's model and Feynman's solution of it, from the band masses, the Born charges and the vibrations at Γ", "program": "dft", "known_error": "In our tests on six simple semiconductors and halides, the electrons' coupling lay within 20% of the value that follows from measurements in five (listed by Devreese, arXiv:cond-mat/0004497) and was half of it in CuCl (whose measured phonon we took from memory), and holes, edges of d or f bands and compounds of Pb, Bi or Po weren't tested."}, "notes": ["Masses are in electron masses, at the polar phonons' energy from each band edge, and α is the Fröhlich coupling. The model leaves out short-range forces, which can trap a carrier whatever its α.", "Here k is in the reciprocal vectors of the cell that is given.", "The remaining notes are on the crystal's structure and ground state.", "The gap in r²SCAN is typically 20 to 30% too narrow, by our tests."], "caution": "The crystal's structure or ground state is in some doubt; see the notes after the results.", "structure": {"cell": {"a": 8.905, "b": 5.454, "c": 7.177}, "sites": [["Ba", "4c", 0.1845, 0.25, 0.1577], ["S", "4c", 0.0635, 0.25, 0.6906], ["O", "4c", 0.1851, 0.25, 0.5502], ["O", "4c", 0.4135, 0.25, 0.8942], ["O", "8d", 0.0807, 0.0291, 0.8115]], "relaxed_in": "r²SCAN", "starting_structure": "a calculated one from the Materials Project"}, "values": {"electron_frohlich_coupling": 4.11, "electron_polaron_binding_meV": 151, "electron_polaron_mass_m_e": 1.3, "hole_frohlich_coupling": null, "hole_polaron_binding_meV": null, "hole_polaron_mass_m_e": null, "mean_longitudinal_polar_phonon_meV": 35}, "ground_state": {"method": "r²SCAN", "program": "dft", "energy_above_hull_meV_per_atom": 0, "magnetic_order": "none"}, "notes_on_the_results": {"notes": ["ε∞ is 2.73 and ε₀ is 11.0, and 1/ε∞ − 1/ε₀, as a mean over directions, is 0.272. The longitudinal polar modes that screen most lie between 13 and 147 meV. One mean stands for them only roughly.", "Electrons, at Γ: the conductivity mass is 0.49, and α uses ⟨√m⟩² = 0.49. Summed over the polar modes, α is 4.11, and with a mean phonon of 35 meV the length √(ħ/2mω) is 14.9 Å. The polaron is bound by 151 meV, and its mass is 1.3.", "Holes, at a point near k = (0, 0, 0.33): the conductivity mass is 1.0, and α uses ⟨√m⟩² = 5.1. Summed over the polar modes, α is 12.86, and with a mean phonon of 35 meV the length √(ħ/2mω) is 4.6 Å. The polaron is bound by 717 meV, and its mass is 49. With the band's anisotropy, the coupling is taken to add to the polaron's mass as α = 8.57 would in a round band. By direction and band, the masses run from about 2.5 to 22 or more, so one mass stands for them only roughly. The polaron's binding and mass are unsure, since so strongly coupled a carrier may well trap itself and hop, which a large polaron's model doesn't describe. None of these numbers for the holes counts as a value, since in some directions their band turns back short of the energy at which its mass is fitted, which can make the conductivity mass several times too light, and since in r²SCAN another valley at a point near k = (0, 0.49, 0.49), or a flat stretch of the band, lies within 0.05 eV of their edge, and the model leaves that out.", "The remaining notes are on the crystal's structure and ground state.", "The crystal's relaxation began in space group P2_12_12_1 with 24 atoms in the primitive cell, and ended within 0.03 Å of the higher symmetry of space group Pnma.", "Learned potentials relaxed some other structures of this formula and put them higher, and DFT didn't calculate them, so one may still be lower."]}, "run_times": {"this_property": ["r²SCAN DFPT Γ-point phonons, permittivity and Born charges with their ground state (24 atoms, 36 k-points, further k-points of its own for the field's response): 76 s on 16 vCPUs (AMD EPYC).", "r²SCAN single point with band energies, 2 runs (24 atoms, 36 k-points): 21 s (bands at 56 k-points) and 27 s (bands at 99 k-points) on 16 vCPUs (AMD EPYC).", "r²SCAN single point with band energies, 4 runs (24 atoms, 36 k-points): from 19 s (bands at 1 k-point) to 27 s (bands at 16 k-points) on 4 vCPUs (AMD EPYC), summing to 90 s.", "Together these used 39 vCPU-minutes."]}}